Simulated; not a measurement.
{"formula": "BaSF6", "space_group": "C2", "property": "infrared spectrum", "method": {"name": "r²SCAN, from the harmonic vibrations at Γ and the Born charges", "program": "dft", "known_error": "In our tests of r²SCAN on 200 measured infrared and Raman lines of 41 crystals, half of the frequencies were within 1.6% and nine in ten within 7%, soft ones worst, but no intensity was compared with a measurement."}, "notes": ["By symmetry, the optical modes are 10A + 11B, seen in both Raman and infrared spectra.", "Only a few kinds of bond are examined in naming a mode's motion, so it may also stretch others.", "The lines are at their harmonic, transverse frequencies. Stability away from Γ wasn't calculated. Intensities are areas, averaged over directions and for a mole of the formula as it's written. A relative one has the largest as 100. Brackets give the direction of the field that is absorbed. Only the main shares of the kinetic energy are given.", "The remaining notes are on the crystal's structure and ground state.", "The gap of a halide in r²SCAN is typically 25 to 35% too narrow, by our tests."], "caution": "Some of these results are doubtful; see the notes after them.", "structure": {"cell": {"a": 6.283, "b": 7.353, "c": 5.308, "beta": 100.02}, "sites": [["Ba", "2a", 0, 0, 0], ["S", "2b", 0, 0.5464, 0.5], ["F", "4c", 0.0593, 0.395, 0.7152], ["F", "4c", 0.1763, 0.7127, 0.8575], ["F", "4c", 0.2327, 0.0294, 0.5523]], "relaxed_in": "r²SCAN", "starting_structure": "a calculated one from the Alexandria database"}, "values": {"infrared_active_lines": 21, "strongest_line_cm-1": 514, "its_intensity_km_per_mol": 620, "total_intensity_km_per_mol": 3262, "highest_polar_longitudinal_frequency_cm-1": 804, "lines": [{"frequency_cm-1": 26, "symmetry": "B (⊥ b)", "relative_intensity": 4, "raman_active": true, "kinetic_energy": "F 98%", "motion": "turns SF₄ groups"}, {"frequency_cm-1": 50, "symmetry": "B (⊥ b)", "relative_intensity": 14, "raman_active": true, "kinetic_energy": "F 59%, Ba 31%"}, {"frequency_cm-1": 80, "symmetry": "B (⊥ b)", "relative_intensity": 25, "raman_active": true, "kinetic_energy": "F 83%"}, {"frequency_cm-1": 92, "symmetry": "A (∥ b)", "relative_intensity": 5, "raman_active": true, "kinetic_energy": "F 53%, Ba 36%"}, {"frequency_cm-1": 106, "symmetry": "A (∥ b)", "relative_intensity": 3, "raman_active": true, "kinetic_energy": "F 92%", "motion": "turns SF₄ groups"}, {"frequency_cm-1": 109, "symmetry": "B (⊥ b)", "relative_intensity": 27, "raman_active": true, "kinetic_energy": "F 49%, Ba 47%"}, {"frequency_cm-1": 151, "symmetry": "B (⊥ b)", "relative_intensity": 23, "raman_active": true, "kinetic_energy": "F 96%"}, {"frequency_cm-1": 187, "symmetry": "A (∥ b)", "relative_intensity": 4, "raman_active": true, "kinetic_energy": "F 95%"}, {"frequency_cm-1": 200, "symmetry": "A (∥ b)", "relative_intensity": 0, "raman_active": true, "kinetic_energy": "F 98%"}, {"frequency_cm-1": 217, "symmetry": "B (⊥ b)", "relative_intensity": 7, "raman_active": true, "kinetic_energy": "F 87%"}, {"frequency_cm-1": 273, "symmetry": "B (⊥ b)", "relative_intensity": 3, "raman_active": true, "kinetic_energy": "F 91%"}, {"frequency_cm-1": 281, "symmetry": "A (∥ b)", "relative_intensity": 19, "raman_active": true, "kinetic_energy": "F 95%"}, {"frequency_cm-1": 310, "symmetry": "A (∥ b)", "relative_intensity": 24, "raman_active": true, "kinetic_energy": "F 90%", "motion": "bends SF₄ groups"}, {"frequency_cm-1": 362, "symmetry": "B (⊥ b)", "relative_intensity": 16, "raman_active": true, "kinetic_energy": "F 75%, S 25%", "motion": "bends SF₄ groups"}, {"frequency_cm-1": 394, "symmetry": "A (∥ b)", "relative_intensity": 1, "raman_active": true, "kinetic_energy": "F 99%", "motion": "bends SF₄ groups"}, {"frequency_cm-1": 404, "symmetry": "B (⊥ b)", "relative_intensity": 95, "raman_active": true, "kinetic_energy": "F 81%, S 18%", "motion": "stretches S–F antisymmetrically"}, {"frequency_cm-1": 457, "symmetry": "A (∥ b)", "relative_intensity": 4, "raman_active": true, "kinetic_energy": "F 96%", "motion": "stretches S–F"}, {"frequency_cm-1": 490, "symmetry": "A (∥ b)", "relative_intensity": 4, "raman_active": true, "kinetic_energy": "F 83%, S 17%", "motion": "bends SF₄ groups"}, {"frequency_cm-1": 514, "symmetry": "B (⊥ b)", "relative_intensity": 100, "raman_active": true, "kinetic_energy": "S 56%, F 44%", "motion": "bends SF₄ groups"}, {"frequency_cm-1": 701, "symmetry": "B (⊥ b)", "relative_intensity": 89, "raman_active": true, "kinetic_energy": "F 56%, S 44%", "motion": "stretches S–F antisymmetrically"}, {"frequency_cm-1": 755, "symmetry": "A (∥ b)", "relative_intensity": 57, "raman_active": true, "kinetic_energy": "F 59%, S 41%", "motion": "stretches S–F"}]}, "ground_state": {"method": "r²SCAN", "program": "dft", "energy_above_hull_meV_per_atom": 119, "magnetic_order": "none"}, "notes_on_the_results": {"notes": ["The second strongest line, at 404 cm⁻¹, is 95% as strong as the strongest, so a small error could make them change places.", "The Born charges, as means over directions and each element's atoms, are 2.74 for Ba, 3.95 for S and −1.12 for F. A line's dipole needn't follow from the mean Born charges, since their principal values run from 3.12 to 5.04 for S and from −2.29 to −0.37 for F.", "The polar mode at 26 cm⁻¹ is so soft that a small error in the forces would move it far.", "The lowest vibration at Γ, at 26 cm⁻¹, is too near zero to tell whether the crystal would distort.", "In this method a strain lowers the structure's energy, so it is mechanically unstable, and these values are for it undistorted.", "The remaining notes are on the crystal's structure and ground state.", "The crystal's relaxation moved far from the starting structure."]}, "run_times": {"this_property": ["r²SCAN DFPT Γ-point phonons, permittivity and Born charges with their ground state (8 atoms, 81 k-points, further k-points of its own for the field's response): 27 s on 16 vCPUs (Intel Xeon)."]}}